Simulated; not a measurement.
{"formula": "LaMnSbO6", "space_group": "P312", "property": "electronic permittivity and Born charges", "method": {"name": "HSE06 perturbation theory, with the ions held, on the structure from r²SCAN+U (U = 1.7 eV on Mn), in its magnetic order and averaged over that order's domains", "program": "dft", "known_error": "In our tests of HSE06 on 15 magnetic insulators, beside four in which it gave no value or didn't finish, the electronic permittivity was typically 6% from the measured one, and no crystal's mean error was much over 10%, except in two compounds of Eu, whose values were 20 and 51% too high."}, "notes": ["The indices and the reflectance, at normal incidence, hold well below the gap and above the vibrations, and the polarisability is by Clausius and Mossotti's relation. A single permittivity is a mean over directions, and the single index and the reflectance follow from the mean electronic permittivity. The principal indices are listed lowest first, and the birefringence is their spread.", "Tensors have x along a and y in the plane of a and b, and a Born tensor is that of the atom at its site's listed position, with a row for each direction of the field.", "The structure's stability wasn't tested in HSE06.", "The values leave out spin–orbit coupling.", "The remaining notes are on the crystal's structure and ground state.", "In our tests on oxides, the gap in r²SCAN with a U missed measured ones by 0.5 eV on average, and was about as often too wide as too narrow.", "r²SCAN+U can choose the wrong magnetic order, or give one to a crystal that really has none."], "structure": {"cell": {"a": 5.13, "c": 5.225}, "sites": [["La", "1a", 0, 0, 0], ["Mn", "1d", "1/3", "2/3", 0.5], ["Sb", "1f", "2/3", "1/3", 0.5], ["O", "6l", 0.0107, 0.379, 0.2926]], "relaxed_in": "r²SCAN+U (U = 1.7 eV on Mn)", "starting_structure": "a calculated one, made by putting other elements into a structure from the Materials Project or the Crystallography Open Database and relaxing it with the learned potential PET-OMat"}, "values": {"electronic_permittivity": 4.28, "refractive_index": 2.07, "principal_refractive_indices": [1.941, 2.128, 2.128], "birefringence": 0.187, "reflectance_below_the_gap": 0.121, "electronic_polarisability_Å3_per_formula_unit": 14.8, "electronic_permittivity_tensor": [[4.53, 0, 0], [0, 4.53, 0], [0, 0, 3.77]], "born_charges_e": [{"site": "La", "mean": 4.64, "tensor": [[4.18, 0, 0], [0, 4.18, 0], [0, 0, 5.56]]}, {"site": "Mn", "mean": 3.88, "tensor": [[4.4, 0, 0], [0, 4.4, 0], [0, 0, 2.84]]}, {"site": "Sb", "mean": 4.62, "tensor": [[5.55, 0, 0], [0, 5.55, 0], [0, 0, 2.76]]}, {"site": "O", "mean": -2.19, "tensor": [[-2.25, -0.44, 0.06], [-0.57, -2.46, -0.92], [0.18, -0.92, -1.86]]}]}, "ground_state": {"method": "r²SCAN+U", "program": "dft", "energy_above_hull_meV_per_atom": 0, "magnetic_order": "antiferromagnetic"}, "run_times": {"this_property": ["HSE06 single point (18 atoms, 12 k-points, spin-polarised): 25 s on 16 vCPUs (AMD EPYC).", "HSE06 DFPT permittivity and Born charges with their ground state (18 atoms, 12 k-points, further k-points of its own for the field's response, spin-polarised): 4.7 min on 16 vCPUs (AMD EPYC).", "Together these used 81 vCPU-minutes."]}}